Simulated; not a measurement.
{"formula": "La3Ir2Pd2Sn4", "space_group": "Immm", "property": "electric field gradients and quadrupole couplings", "method": {"name": "r²SCAN", "program": "our DFT code", "known_error": "These runs use's own PAW data, which differ from the ground state's."}, "notes": ["The gradients are for atoms at rest. Vzz is the tensor's principal value of largest size. A coupling is the size of eQVzz/h, for the isotope's tabulated quadrupole moment Q (Stone, IAEA, INDC(NDS)-0833, 2021). A site's number counts its element's sites in the structure's order.", "Spin–orbit coupling is left out, which can move the gradients at and beside Ir and Sn. In our tests it moved some heavy elements' by next to nothing, and Bi's in Bi₂Se₃ by over half."], "caution": "Some of these results are doubtful; see the notes after them.", "structure": {"cell": {"a": 4.3, "b": 4.61, "c": 26.842}, "sites": [["La", "2a", 0, 0, 0], ["La", "4j", 0.5, 0, 0.3472], ["Ir", "4i", 0, 0, 0.2521], ["Pd", "4j", 0.5, 0, 0.0989], ["Sn", "4i", 0, 0, 0.4472], ["Sn", "4j", 0.5, 0, 0.1964]], "relaxed_in": "r²SCAN", "starting_structure": "a calculated one from the Open Quantum Materials Database"}, "values": {"sites": {"La1": {"Vzz_1e21_V_per_m2": -2.64, "asymmetry": 0.89, "isotope": "139La", "quadrupole_coupling_size_MHz": 13.2, "highest_NQR_line_MHz": 2.58}, "La2": {"Vzz_1e21_V_per_m2": 5.46, "asymmetry": 0.14, "isotope": "139La", "quadrupole_coupling_size_MHz": 27.2, "highest_NQR_line_MHz": 5.82}, "Ir": {"Vzz_1e21_V_per_m2": -5.44, "asymmetry": 0.6, "Vzz_axis": "along c", "isotope": "191Ir", "quadrupole_coupling_size_MHz": 107, "highest_NQR_line_MHz": 56.8}, "Pd": {"Vzz_1e21_V_per_m2": 14.7, "asymmetry": 0.32, "isotope": "105Pd", "quadrupole_coupling_size_MHz": 234, "highest_NQR_line_MHz": 68.8}, "Sn1": {"Vzz_1e21_V_per_m2": -14.0, "asymmetry": 0.48}, "Sn2": {"Vzz_1e21_V_per_m2": -5.06, "asymmetry": 0.22}}}, "ground_state": {"method": "r²SCAN", "program": "our DFT code", "energy_above_hull_meV_per_atom": 63, "magnetic_order": "none"}, "notes_on_the_results": {"notes": ["By Löwdin's projections in our DFT code, Ir's d orbitals hold 8.15 electrons, and dxy + dx²−y² − (dxz + dyz)/2 − dz² is −0.15, with z along the axis of Vzz. These counts move charge from anions to cations, so they compare only between sites with like neighbours, and to about 0.03 electron. A positive imbalance makes Vzz more positive, but uneven p orbitals, which aren't counted, often outweigh it.", "The gradient at Pd is what is left of large parts that cancel. In our repeats of gradients over 0.3 × 10²¹ V/m² that passed our other checks, our DFT code's and VASP's sizes differed by over a quarter at 3 of 36 sites of Pd.", "The gradient at Ir is less sure than the known error says.", "At La1, La2, Pd, Sn1 and Sn2, a coarser mesh of k-points may change the gradient by up to a quarter, or by 0.04 × 10²¹ V/m² where it is small.", "Where the asymmetry is near 1, Vzz's sign and axis say little."]}, "run_times": {"this_property": ["Our DFT code, r²SCAN single point with electric field gradients (11 atoms, 675 k-points): 2.0 min on 4 vCPUs (Intel Xeon).", "Our DFT code, r²SCAN single point with electric field gradients on a coarser k-mesh as a check (11 atoms, 432 k-points): 74 s on 4 vCPUs (Intel Xeon).", "Our DFT code, r²SCAN single point (11 atoms, 432 k-points): 34 s on 16 vCPUs (Intel Xeon).", "Together these used 22 vCPU-minutes."]}}